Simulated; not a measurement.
{"formula": "Pd3Be", "space_group": "Cmcm", "property": "optical response and colour of a metal", "method": {"name": "r²SCAN", "program": "dft", "known_error": "In our tests on 21 metals, its reflectance near 633 nm missed the measured one by 4 percentage points in the median, but by 19 to 28 in copper, TiN and AuAl₂, and in an earlier test by 38 in VN."}, "notes": ["The spectrum is that of independent particles, without local fields or spin–orbit coupling. The free electrons' damping isn't calculated, but taken as 0.1 eV. The transitions between bands are smeared by 0.1 eV, and their lifetimes, which would smooth peaks and dips, are left out.", "A reflectance is a flat surface's at normal incidence, and the colour is that of its mirror reflection in daylight. They and ε are means over polarisations. The film is free-standing and has that mean ε, and the sunlight is AM1.5G. The sphere is far smaller than the wavelength, and a value for a range is a mean over photon energy.", "The lowest plasmon is taken as the first energy at which ε₁ rises through zero with an ε₂ under 2, or under 5 if that zero is sharp. The strongest peak of energy loss can lie far higher. Over 8 eV ε₁ often grazes zero, so the plasmon can be many eV wide, and another zero could have counted. Its energy hasn't been tested against measurement."], "values": {"unscreened_plasma_energy_of_free_electrons_eV": 5.4, "least_unscreened_plasma_energy_over_polarisations_eV": 4.67, "polarisation_of_plasmon_and_onset": "along a", "lowest_plasmon_eV": 21.91, "interband_onset_eV": null, "reflectance_percent": {"450 nm": 58, "550 nm": 62, "633 nm": 63, "650 nm": 63}, "permittivity_at_633_nm": {"ε1": -8.0, "ε2": 21}, "interband_ε2": {"0.5 eV": 41, "0.75 eV": 43, "1 eV": 37, "1.25 eV": 33, "1.5 eV": 28, "2 eV": 20, "3 eV": 11, "5 eV": 4.9}, "plasmonic_quality_−ε1/ε2_at_633_nm": 0.38, "colour_CIELAB": {"L*": 83, "a*": -1, "b*": 3, "C*": 3}, "sunlight_absorbed_by_an_opaque_piece_percent": 35, "daylight_through_a_10_nm_film_percent": 23, "width_of_hyperbolic_range_eV": 0.0, "absorption_of_a_small_sphere_in_water_um2_per_um3": {"400 to 700 nm": 17, "700 to 1350 nm": 4.5}, "mean_interband_ε2_from_800_to_2500_nm": 37}, "structure": {"cell": {"a": 2.871, "b": 9.532, "c": 7.64}, "sites": [["Pd", "4c", 0, 0.069, 0.25], ["Pd", "8f", 0, 0.3638, 0.0615], ["Be", "4c", 0, 0.7554, 0.25]], "relaxed_in": "r²SCAN", "starting_structure": "a calculated one from the Materials Project"}, "ground_state": {"method": "r²SCAN", "program": "dft", "energy_above_hull_meV_per_atom": 5, "magnetic_order": "none"}, "notes_on_the_results": {"notes": ["The free electrons' plasma energy is 5.40 eV (6.2 along a, 5.2 along b and 4.7 along c). The plasmon is given for light polarised along a, where the crystal conducts best. That polarisation's ε₁ first rises through zero at 5.09 eV, but with an ε₂ of 5.2 that is too damped to count as a plasmon. The lowest zero that is sharp, or has little loss, is the plasmon at 21.91 eV.", "For light polarised along a, the ε₂ of the transitions between bands is already over 1 at 0.3 eV, the lowest energy that is looked at, so no onset is given. A clear window, in which it stays under 1 just above the plasmon, is looked for only where the plasmon lies under 5 eV.", "At 633 nm, depending on the polarisation, it reflects 64% along a, 61% along b and 64% along c, a contrast of 4 points by the unrounded values.", "The absorption of a small sphere of it in water has no strong, clear peak between 0.5 and 5 eV, but rises to 80 μm² per μm³ by 5 eV. The sphere's plasmon needs ε₁ near −3.5 and a small ε₂.", "From 7.19 eV to 7.45 eV, ε₁ is negative for one polarisation and positive for another, and that is the widest of several such stretches. But to count as hyperbolic it has to be larger in size than ε₂ in both, and no such range is 0.05 eV wide. Within that stretch it comes nearest at 7.32 eV, where ε is −0.15 + 2.3i along a, 0.19 + 3.0i along b and −0.15 + 2.7i along c.", "The remaining notes are on the crystal's structure and ground state.", "The crystal lies 5 meV per atom above another structure of this formula, one from our own calculations in space group P4/mmm."]}, "run_times": {"this_property": ["r²SCAN single point with independent-particle optics (8 atoms, 600 k-points, 64 empty bands): 25 min on 4 vCPUs (AMD EPYC)."]}}